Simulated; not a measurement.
{"formula": "Zr6Co2Ru", "space_group": "Immm", "property": "Mössbauer parameters", "of": {"nucleus": "99Ru"}, "method": {"name": "r²SCAN", "program": "dft", "known_error": "In our tests its isomer shifts missed 11 measured ones by 0.06 mm/s on average, of a range of 1.9."}, "notes": ["The parameters are for atoms at rest. Velocities are for the γ ray of 89.4 keV. The coupling is eQVzz, for the excited level's tabulated quadrupole moment Q of +231 mb (Stone, IAEA, INDC(NDS)-0833, 2021). A site's number counts its element's sites in the structure's order.", "The isomer shift is against Ru metal, from the density at the nucleus by a straight line that is fitted to the measured shifts of 11 sites. Four of those are complex ions, which we calculated in salts of our own choice. We haven't compared this nucleus's calculated couplings with measured ones.", "The remaining notes are on the crystal's structure and ground state.", "r²SCAN puts the magnetic metals Cr, Fe and Co too low in energy beside many of their compounds, so one that has been made can seem unstable, most of all where that element is among its competing phases."], "values": {"sites": {"Ru1": {"isomer_shift_mm_per_s": 0.13, "quadrupole_coupling_mm_per_s": 0.65, "Vzz_1e21_V_per_m2": 8.45, "asymmetry": 0.43, "Vzz_axis": "along c"}, "Ru2": {"isomer_shift_mm_per_s": -0.02, "quadrupole_coupling_mm_per_s": 0.27, "Vzz_1e21_V_per_m2": 3.46, "asymmetry": 0.58, "Vzz_axis": "along c"}}, "mean_isomer_shift_mm_per_s": 0.05}, "structure": {"cell": {"a": 8.729, "b": 8.75, "c": 8.915}, "sites": [["Zr", "8l", 0, 0.1995, 0.1718], ["Zr", "8m", 0.3102, 0, 0.2394], ["Zr", "8n", 0.3207, 0.2872, 0], ["Co", "4e", 0.1532, 0, 0], ["Co", "4i", 0, 0, 0.3646], ["Ru", "2b", 0, 0.5, 0.5], ["Ru", "2d", 0.5, 0, 0.5]], "relaxed_in": "r²SCAN", "starting_structure": "a calculated one from the Alexandria database"}, "ground_state": {"method": "r²SCAN", "program": "dft", "energy_above_hull_meV_per_atom": 60, "magnetic_order": "none"}, "notes_on_the_results": {"notes": ["By Löwdin's projections, Ru1's d orbitals hold 7.45 electrons, and dxy + dx²−y² − (dxz + dyz)/2 − dz² is +0.01, with z along the axis of Vzz; Ru2's d orbitals hold 7.41 electrons, and dxy + dx²−y² − (dxz + dyz)/2 − dz² is −0.05, with z along the axis of Vzz. These counts move charge from anions to cations, so they compare only between sites with like neighbours, and to about 0.03 electron. A positive imbalance makes Vzz more positive, but uneven p orbitals, which aren't counted, often outweigh it."]}, "run_times": {"this_property": ["r²SCAN single point with electric field gradients, 2 runs (18 atoms): 19 s (256 k-points) and 65 s (576 k-points) on 16 vCPUs (AMD EPYC).", "r²SCAN single point (18 atoms, 256 k-points): 36 s on 16 vCPUs (Intel Xeon).", "Together these used 32 vCPU-minutes."]}}